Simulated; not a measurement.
{"formula": "Gd2Be2GeSi", "space_group": "P-6m2", "property": "electric field gradients and quadrupole couplings", "method": {"name": "r²SCAN", "program": "dft", "known_error": "In our tests on 74 crystals, none a known magnet or with a U, 83 quadrupole couplings lay typically 10% from the measured ones, but small ones can be far off, and in four salts with nearly degenerate d orbitals Fe's Mössbauer splittings were mostly 1.6 to 3 times too large."}, "notes": ["The gradients are for atoms at rest. Vzz is the tensor's principal value of largest size. A coupling is the size of eQVzz/h, for the isotope's tabulated quadrupole moment Q (Stone, IAEA, INDC(NDS)-0833, 2021). A site's number counts its element's sites in the structure's order.", "Spin–orbit coupling is left out, which can move the gradients at and beside Gd. In our tests it moved some heavy elements' by next to nothing, and Bi's in Bi₂Se₃ by over half.", "The gradient at Gd is less sure than the known error says: in our tests on three metals, Gd's was 0.4 to 1.6 times the measured one.", "The gradients are those of the magnetic state, whose order, uneven filling of the orbitals or slight distortion can give a site a gradient or an asymmetry that the structure's symmetry forbids. Where it makes a site's atoms differ, the largest is given. An NQR line leaves out the hyperfine field of that order, which would split it.", "The remaining notes are on the crystal's structure and ground state.", "r²SCAN can choose the wrong magnetic order in a metal."], "caution": "Some of these results are doubtful; see the notes after them.", "structure": {"cell": {"a": 3.916, "c": 8.22}, "sites": [["Gd", "2g", 0, 0, 0.2472], ["Be", "1c", "1/3", "2/3", 0], ["Be", "1f", "2/3", "1/3", 0.5], ["Ge", "1d", "1/3", "2/3", 0.5], ["Si", "1e", "2/3", "1/3", 0]], "relaxed_in": "r²SCAN", "starting_structure": "a calculated one from the Open Quantum Materials Database"}, "values": {"sites": {"Gd": {"Vzz_1e21_V_per_m2": 0.75, "asymmetry": 0.0, "isotope": "155Gd", "quadrupole_coupling_size_MHz": 23.0, "highest_NQR_line_MHz": 11.5}, "Be1": {"Vzz_1e21_V_per_m2": 0.3, "asymmetry": 0.0, "Vzz_axis": "along c", "isotope": "9Be", "quadrupole_coupling_size_MHz": 0.382, "highest_NQR_line_MHz": 0.191}, "Be2": {"Vzz_1e21_V_per_m2": 0.3, "asymmetry": 0.0, "Vzz_axis": "along c", "isotope": "9Be", "quadrupole_coupling_size_MHz": 0.382, "highest_NQR_line_MHz": 0.191}, "Ge": {"Vzz_1e21_V_per_m2": 2.11, "asymmetry": 0.0, "isotope": "73Ge", "quadrupole_coupling_size_MHz": 10.0, "highest_NQR_line_MHz": 1.67}, "Si": {"Vzz_1e21_V_per_m2": 0.31, "asymmetry": 0.0}}}, "ground_state": {"method": "r²SCAN", "program": "dft", "energy_above_hull_meV_per_atom": 0, "magnetic_order": "ferromagnetic"}, "notes_on_the_results": {"notes": ["At Gd, Ge and Si, a coarser mesh of k-points may change the gradient by up to a quarter, or by 0.04 × 10²¹ V/m² where it is small."]}, "run_times": {"this_property": ["r²SCAN single point with electric field gradients (6 atoms, 4,410 k-points, spin-polarised): 81 s on 16 vCPUs (Intel Xeon).", "r²SCAN single point with electric field gradients (6 atoms, 2,048 k-points, spin-polarised): 2.3 min on 4 vCPUs (Intel Xeon).", "Together these used 31 vCPU-minutes."]}}